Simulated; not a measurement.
{"formula": "Sr10Cu5W2Mo3O30", "space_group": "P-1", "property": "relaxed structure and formation energy", "method": {"name": "r²SCAN+U (U = 3 eV on Cu, 3 eV on W and 2.7 eV on Mo)", "program": "dft", "known_error": "On oxides, oxysalts and halides of mono- and divalent Cu in our tests, each left out of the fit of its elements' energies, it missed measured formation enthalpies by 0.02 eV per atom on average. Its competing phases and elements may have used any of our builds. Put on one zero, their energies agreed within 0.13 meV per atom in nine of ten, but about one magnetic run in fifty ended in another state."}, "notes": ["A learned potential took the relaxation's first steps, and DFT finished it. No distortion of lower symmetry was looked for, except any that an order of spins or orbitals brings, so the crystal may be unstable against one.", "The values with spin–orbit coupling rest on a further run, with no atom moved and the spins started along c. All the others leave it out.", "The hull is built from a list of measured and predicted phases of these elements, in the same method. Most of those were relaxed by a learned potential and then loosely by DFT, which in a few left the potential's cell as it was.", "The energies of the metals with a U, and of O₂, F₂ and Cl₂, each have a shift that is fitted to measured formation enthalpies.", "A label such as Sr1 counts that element's sites, in the structure's order.", "The formation energy isn't corrected for spin–orbit coupling.", "In our tests on ten oxides and oxychlorides of divalent Cu, the gap in r²SCAN with a U missed measured ones by 0.4 eV on average, and was from 1.0 too narrow to 0.4 too wide.", "r²SCAN+U can choose the wrong magnetic order, or give one to a crystal that really has none."], "caution": "Some of these results are doubtful; see the notes after them.", "values": {"formation_energy_eV_per_atom": -2.422, "energy_above_hull_meV_per_atom": 27, "band_gap_eV": 1.94, "density_g_per_cm3": 6.25, "volume_Å3_per_atom": 12.38, "magnetic_order": "antiferromagnetic", "kind_of_order_is_decided_in_this_method": true, "net_moment_μB_per_formula_unit": 0.0, "band_gap_with_spin_orbit_eV": 1.94, "dimensions_of_bonding": 3, "is_polar": false, "nearest_neighbours_Å": {"Mo–O": 1.91, "W–O": 1.91, "Cu–O": 1.97, "Sr–O": 2.63}, "neighbours": {"Sr1, Sr2, Sr3, Sr4 and Sr5": "12 O (8 at 2.63 to 2.72 and 4 at 3.09 to 3.13 Å) [distorted SrO₁₂ cuboctahedron]", "Cu1, Cu2 and Cu3": "6 O (4 at 1.97 and 2 at 2.32 to 2.33 Å) [CuO₆ octahedron, uneven bonds]", "W": "6 O (1 at 1.91 and 5 at 1.92 Å) [WO₆ octahedron]", "Mo1 and Mo2": "6 O at 1.91 Å [MoO₆ octahedron]", "O1, O4, O6, O9, O13 and O15": "1 Mo at 1.91 Å, 1 Cu at 1.97 Å (Mo–O–Cu 159°) and 4 Sr (2 at 2.63 and 2 at 3.09 to 3.11 Å)", "O2, O8 and O11": "1 Mo at 1.91 Å, 1 Cu at 2.32 to 2.33 Å (Mo–O–Cu 180°) and 4 Sr at 2.70 to 2.71 Å", "O3, O7, O10 and O12": "1 W at 1.91 to 1.92 Å, 1 Cu at 1.97 Å (W–O–Cu 158 to 159°) and 4 Sr (2 at 2.63 to 2.64 and 2 at 3.10 to 3.13 Å)", "O5 and O14": "1 W at 1.92 Å, 1 Cu at 2.33 Å (W–O–Cu 179 to 180°) and 4 Sr at 2.70 to 2.72 Å"}, "shortest_distances_of_other_pairs_Å": {"Sr–Cu": 3.42, "Sr–Mo": 3.42, "Sr–W": 3.43, "Sr–Sr": 3.81, "Cu–Mo": 3.82, "Cu–W": 3.82}, "lowest_mixture_of_other_formulas": [{"formula": "Sr3WO6", "space_group": "Cc", "share_of_atoms": 0.4, "formation_energy_eV_per_atom": -2.989, "structure_is_from": "the Materials Project"}, {"formula": "SrMoO4", "space_group": "I4_1/a", "share_of_atoms": 0.36, "formation_energy_eV_per_atom": -2.678, "structure_is_from": "the Materials Project"}, {"formula": "CuO", "space_group": "C2/c", "share_of_atoms": 0.16, "formation_energy_eV_per_atom": -0.813, "structure_is_from": "the Materials Project"}, {"formula": "SrCuO2", "space_group": "Cmcm", "share_of_atoms": 0.08, "formation_energy_eV_per_atom": -1.993, "structure_is_from": "the Materials Project"}], "energy_above_that_mixture_meV_per_atom": 27}, "structure": {"cell": {"a": 5.403, "b": 5.71, "c": 22.954, "alpha": 88.09, "beta": 83.24, "gamma": 61.76}, "sites": [["Sr", "2i", 0.0499, 0.0514, 0.8492], ["Sr", "2i", 0.1501, 0.1502, 0.5499], ["Sr", "2i", 0.2502, 0.2485, 0.2508], ["Sr", "2i", 0.3497, 0.3505, 0.9499], ["Sr", "2i", 0.4495, 0.4509, 0.6498], ["Cu", "1a", 0, 0, 0], ["Cu", "2i", 0.2002, 0.1993, 0.4002], ["Cu", "2i", 0.3998, 0.4013, 0.7997], ["W", "2i", 0.3004, 0.299, 0.1002], ["Mo", "1h", 0.5, 0.5, 0.5], ["Mo", "2i", 0.0995, 0.1013, 0.6997], ["O", "2i", 0.0173, 0.9246, 0.6414], ["O", "2i", 0.0369, 0.5831, 0.3455], ["O", "2i", 0.073, 0.5807, 0.86], ["O", "2i", 0.1278, 0.6192, 0.54], ["O", "2i", 0.1664, 0.6157, 0.0551], ["O", "2i", 0.1827, 0.2773, 0.758], ["O", "2i", 0.2179, 0.1248, 0.0413], ["O", "2i", 0.2355, 0.7858, 0.7449], ["O", "2i", 0.2725, 0.7794, 0.2603], ["O", "2i", 0.3263, 0.8212, 0.9394], ["O", "2i", 0.3636, 0.8155, 0.4548], ["O", "2i", 0.3821, 0.4737, 0.1592], ["O", "2i", 0.4178, 0.3234, 0.4417], ["O", "2i", 0.4347, 0.9822, 0.1453], ["O", "2i", 0.4717, 0.9818, 0.6596]], "relaxed_in": "r²SCAN+U (U = 3 eV on Cu, 3 eV on W and 2.7 eV on Mo)", "before_relaxation": {"source": "a calculated one from the Alexandria database", "space_group": "P-1", "cell": {"a": 5.436, "b": 5.815, "c": 23.252, "alpha": 89.18, "beta": 83.29, "gamma": 62.14}, "sites": [["Sr", "2i", 0.0501, 0.0511, 0.849], ["Sr", "2i", 0.1502, 0.15, 0.5499], ["Sr", "2i", 0.2499, 0.2491, 0.251], ["Sr", "2i", 0.3497, 0.3502, 0.9499], ["Sr", "2i", 0.4497, 0.4503, 0.6497], ["Cu", "1a", 0, 0, 0], ["Cu", "2i", 0.2, 0.1998, 0.4003], ["Cu", "2i", 0.4002, 0.4006, 0.7993], ["W", "2i", 0.3002, 0.2993, 0.1004], ["Mo", "1h", 0.5, 0.5, 0.5], ["Mo", "2i", 0.0998, 0.1006, 0.6995], ["O", "2i", 0.0248, 0.9192, 0.6395], ["O", "2i", 0.035, 0.5869, 0.3453], ["O", "2i", 0.0793, 0.5829, 0.8607], ["O", "2i", 0.1216, 0.6171, 0.5391], ["O", "2i", 0.1674, 0.6128, 0.0557], ["O", "2i", 0.1761, 0.2811, 0.7592], ["O", "2i", 0.2253, 0.12, 0.0399], ["O", "2i", 0.2347, 0.7879, 0.7442], ["O", "2i", 0.278, 0.7825, 0.2614], ["O", "2i", 0.3205, 0.8186, 0.9384], ["O", "2i", 0.3654, 0.8126, 0.4553], ["O", "2i", 0.374, 0.479, 0.161], ["O", "2i", 0.4245, 0.3191, 0.4401], ["O", "2i", 0.4333, 0.9856, 0.1451], ["O", "2i", 0.4783, 0.9836, 0.6602]]}}, "notes_on_the_results": {"notes": ["Through its 12 O, each Sr shares faces with 6 Sr, 4 Cu, 0 to 4 W and 0 to 4 Mo, and corners with 12 Sr. Through its 6 O, Cu1 shares faces with 8 Sr, and corners with 6 W. Through its 6 O, Cu2 shares faces with 8 Sr, and corners with 6 Mo. Through its 6 O, Cu3 shares faces with 8 Sr, and corners with 3 W and 3 Mo. Through its 6 O, W shares faces with 8 Sr, and corners with 6 Cu. Through its 6 O, each Mo shares faces with 8 Sr, and corners with 6 Cu.", "The formation energy is relative to fcc Sr (ferromagnetic in r²SCAN, unlike the real metal; the moments lower that metal by about 8 meV per Sr atom), Cu's fitted energy, W's fitted energy, Mo's fitted energy and O₂'s fitted energy.", "No other structure of this formula was found to lie lower.", "Occupations of the d shells' natural orbitals, out of 1 for each spin, with U = 3 eV on Cu and 2.7 eV on Mo and 3 eV on W: Cu1, majority 1.00 × 2, 0.99 × 3 and minority 1.00 × 2, 0.99 × 2, 0.30; Cu2, majority 1.00 × 2, 0.99 × 2, 0.98 and minority 0.99 × 4, 0.32; Cu3, majority 1.00 × 2, 0.99 × 3 and minority 1.00 × 2, 0.99 × 2, 0.31; W, 0.40, 0.39, 0.35 × 3 in both spins. Other sites are left out.", "The electrons with a U may settle in several states, and this is the lowest that a search found in this cell.", "Whether the band gap is direct is left open, since the calculated cell, of 100 atoms, is nearly 10 copies of a smaller one, whose bands it folds together."]}, "run_times": {"relaxation_and_ground_state": ["The learned potential PET-MAD, first guess at the structure, which DFT may not use (50 atoms): 24 s on 4 vCPUs (AMD EPYC).", "r²SCAN+U single point, 51 runs: from 14 s (50 atoms, 20 k-points, light settings) to 5.6 min (100 atoms, 49 k-points, spin-polarised) on 16 vCPUs (Intel Xeon), summing to 60 min.", "r²SCAN+U search for the lowest filling of the orbitals, 2 runs (9 k-points, spin-polarised, light settings): 4.3 min (100 atoms) and 6.6 min (50 atoms) on 16 vCPUs (Intel Xeon).", "r²SCAN+U relaxation (50 atoms, 20 k-points, spin-polarised, 6 steps): 1.8 min on 16 vCPUs (Intel Xeon).", "r²SCAN+U single point with band energies, 5 runs (100 atoms, spin-polarised): from 4.2 min (16 k-points, bands at 10 k-points) to 11 min (49 k-points, bands at 51 k-points) on 16 vCPUs (Intel Xeon), summing to 42 min.", "r²SCAN+U+SOC single point with band energies (100 atoms, 16 k-points, bands at 10 k-points): 14 min on 16 vCPUs (Intel Xeon).", "Together these used 34 vCPU-hours."]}}